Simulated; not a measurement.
{"formula": "CuCrF5", "space_group": "C2/c", "property": "phonon spectrum", "method": {"name": "harmonic phonons by finite displacements in r²SCAN+U", "program": "Our DFT code for the forces and phonopy 4.13 for the interpolation, with our own scripts for the force constants and sums", "known_error": "In our tests of r²SCAN, 11 of 136 crystals with a measured structure had an imaginary mode, and in 7 crystals whose lowest mode was at 20i to 73i cm⁻¹, VASP's lay within 9 cm⁻¹ of it."}, "notes": ["The force constants are from frozen waves at 6 distinct wavevectors, on a superlattice that is at least 10 Å across.", "The LO–TO splitting is from Born charges and ε∞ found by perturbation theory in our DFT code with PBEsol+U, on the crystal as relaxed in PBEsol+U, with a U of 2.8 eV on Cr and 7 eV on Cu, so the longitudinal modes and the highest frequency are less sure than the rest.", "The optical frequencies at Γ are without the shift of the longitudinal modes.", "The zone's boundary is listed only where a wave doubles the cell.", "The dispersion's lines are in the reciprocal axes of the conventional cell, and run from Γ up to the wave that doubles the primitive cell. A point with * is interpolated, which is least sure for the lowest branches, and can make a real mode imaginary. At ζ = 0 the longitudinal modes have their shift for that direction.", "A negative frequency is an imaginary one.", "Wavevectors q are in the reciprocal axes of the conventional cell.", "The remaining notes are on the crystal's structure and ground state.", "r²SCAN+U can choose the wrong magnetic order, or give one to a crystal that really has none."], "caution": "Some of these results are doubtful; see the notes after them.", "structure": {"cell": {"a": 8.289, "b": 6.191, "c": 7.346, "beta": 116.18}, "sites": [["Cu", "4e", 0, 0.4733, 0.25], ["Cr", "4a", 0, 0, 0], ["F", "4e", 0, 0.0939, 0.25], ["F", "8f", 0.0253, 0.2983, 0.9654], ["F", "8f", 0.253, 0.0445, 0.6377]], "relaxed_in": "r²SCAN+U (U = 1 eV on Cr)", "starting_structure": "a calculated one from the Open Quantum Materials Database"}, "values": {"has_imaginary_modes": true, "most_imaginary_frequency_cm-1": -56, "most_imaginary_at": "q = (1/2, 1/2, 0)", "highest_frequency_cm-1": 737, "optical_frequencies_at_gamma_cm-1": [16, 81, 89, 92, 101, 135, 136, 138, 148, 156, 162, 180, 187, 208, 212, 215, 237, 243, 244, 249, 254, 256, 275, 303, 309, 318, 337, 390, 453, 498, 498, 513, 536, 550, 566, 590, 622, 627, 655], "highest_longitudinal_frequency_at_gamma_cm-1": 737, "frequencies_at_zone_boundary_cm-1": {"q = (1/2, 1/2, 0)": [-56, -30, 79, 91, 100, 106, 118, 134, 139, 147, 160, 162, 175, 180, 187, 197, 202, 208, 212, 216, 218, 235, 244, 254, 265, 286, 293, 313, 315, 343, 398, 454, 459, 506, 546, 553, 560, 573, 590, 638, 655, 676], "q = (0, 0, 1/2)": [-12, -12, 76, 76, 88, 88, 105, 105, 127, 127, 139, 139, 159, 159, 187, 187, 205, 205, 240, 240, 247, 247, 259, 259, 273, 273, 290, 290, 364, 364, 389, 389, 501, 501, 523, 523, 574, 574, 626, 626, 662, 662], "q = (1, 0, 1/2)": [39, 39, 94, 94, 108, 108, 122, 122, 147, 147, 168, 168, 171, 171, 183, 183, 202, 202, 215, 215, 228, 228, 232, 232, 266, 266, 286, 286, 385, 385, 391, 391, 507, 507, 526, 526, 574, 574, 609, 609, 661, 661], "q = (1/2, 1/2, 1/2)": [48, 68, 78, 95, 104, 112, 127, 130, 137, 141, 154, 155, 172, 177, 184, 196, 199, 207, 217, 221, 237, 237, 239, 260, 263, 278, 289, 291, 368, 377, 379, 387, 474, 482, 549, 560, 572, 577, 622, 638, 649, 660], "q = (1, 0, 0)": [62, 70, 92, 92, 100, 112, 112, 128, 130, 131, 139, 146, 151, 180, 182, 201, 208, 209, 212, 214, 217, 230, 235, 238, 246, 272, 309, 320, 324, 326, 432, 456, 498, 500, 545, 550, 550, 566, 590, 619, 647, 655]}, "dispersion_cm-1": {"(ζ, 0, 0)": {"ζ = 0": [0, 0, 0, 16, 81, 89, 92, 101, 135, 136, 138, 148, 156, 162, 180, 187, 208, 212, 215, 237, 243, 244, 254, 255, 267, 275, 303, 310, 318, 337, 396, 453, 498, 499, 513, 536, 550, 566, 622, 627, 655, 737], "ζ = 1/2*": [38, 53, 58, 79, 92, 94, 106, 109, 120, 131, 156, 163, 169, 171, 179, 185, 193, 201, 210, 228, 231, 239, 243, 253, 258, 264, 309, 318, 321, 344, 403, 457, 498, 499, 523, 541, 549, 577, 598, 625, 643, 706], "ζ = 1": [62, 70, 92, 92, 100, 112, 112, 128, 130, 131, 139, 146, 151, 180, 182, 201, 208, 209, 212, 214, 217, 230, 235, 238, 246, 272, 309, 320, 324, 326, 432, 456, 498, 500, 545, 550, 550, 566, 590, 619, 647, 655]}, "(0, ζ, 0)": {"ζ = 0": [0, 0, 0, 16, 81, 89, 92, 101, 136, 137, 138, 148, 162, 180, 181, 208, 211, 212, 227, 237, 243, 244, 249, 254, 256, 275, 305, 309, 318, 338, 390, 454, 498, 498, 513, 550, 566, 590, 599, 627, 655, 660], "ζ = 5/12*": [-54, 65, 79, 84, 88, 95, 110, 129, 135, 146, 153, 163, 165, 181, 182, 188, 207, 213, 227, 235, 238, 243, 248, 251, 261, 262, 296, 304, 314, 331, 410, 454, 460, 507, 545, 556, 566, 592, 597, 628, 650, 656], "ζ = 1/2*": [-53, 72, 85, 89, 93, 97, 112, 130, 137, 146, 156, 164, 169, 179, 180, 194, 198, 210, 228, 232, 239, 240, 248, 249, 260, 261, 294, 307, 314, 330, 415, 455, 459, 506, 545, 558, 566, 593, 597, 624, 650, 655], "ζ = 1": [62, 70, 92, 92, 100, 112, 112, 128, 130, 131, 139, 146, 151, 180, 182, 201, 208, 209, 212, 214, 217, 230, 235, 238, 246, 272, 309, 320, 324, 326, 432, 456, 498, 500, 545, 550, 550, 566, 590, 619, 647, 655]}, "(0, 0, ζ)": {"ζ = 0": [0, 0, 0, 16, 81, 92, 97, 101, 135, 138, 148, 151, 156, 165, 180, 187, 208, 213, 215, 243, 243, 244, 254, 254, 255, 275, 303, 318, 337, 341, 391, 453, 498, 505, 513, 536, 566, 571, 622, 627, 655, 664], "ζ = 1/4*": [-34, 45, 51, 68, 75, 82, 100, 109, 121, 132, 138, 157, 161, 172, 174, 190, 197, 218, 222, 239, 240, 251, 252, 258, 264, 277, 297, 308, 343, 355, 384, 431, 500, 503, 516, 531, 571, 572, 623, 628, 658, 664], "ζ = 1/3*": [-35, 51, 56, 73, 83, 84, 104, 112, 112, 129, 138, 157, 159, 162, 179, 194, 196, 213, 228, 240, 243, 250, 255, 261, 264, 280, 291, 303, 349, 365, 378, 418, 500, 503, 518, 529, 572, 573, 624, 627, 659, 663], "ζ = 1/2": [-12, -12, 76, 76, 88, 88, 105, 105, 127, 127, 139, 139, 159, 159, 187, 187, 205, 205, 240, 240, 247, 247, 259, 259, 273, 273, 290, 290, 364, 364, 389, 389, 501, 501, 523, 523, 574, 574, 626, 626, 662, 662]}}, "density_of_states": {"bin_width_cm-1": 40, "percent_of_modes": [1, 6, 10, 10, 12, 12, 10, 5, 3, 3, 2, 2, 4, 5, 5, 4, 5, 0, 0], "percent_imaginary": 0.6}, "mean_frequency_cm-1": null, "zero_point_energy_meV_per_atom": null, "vibrational_entropy_J_per_K_mol_atoms": null, "isochoric_heat_capacity_J_per_K_mol_atoms": null}, "ground_state": {"method": "r²SCAN+U", "program": "our DFT code", "energy_above_hull_meV_per_atom": 58, "magnetic_order": "antiferromagnetic"}, "notes_on_the_results": {"notes": ["There are imaginary modes at 2 of the 6 wavevectors that were calculated. The lowest calculated mode is 56i cm⁻¹ at q = (1/2, 1/2, 0). It has 56% of its kinetic energy on F, 29% on Cr and 15% on Cu, and moves the atoms mostly along c. F moves furthest. So the crystal would distort at 0 K, unless zero-point motion prevents it. Heat can make such a structure stable, which harmonic phonons can't show.", "The sums over the modes don't count as values, since they need every mode to be real. With every imaginary mode, which is 0.6% of all, taken as a real one of the same size, the sums over the zone give a mean frequency of 291 cm⁻¹, a zero-point energy of 54.1 meV per atom, and at 298 K an entropy of 24.6 and a heat capacity of 20.6 J/(K·mol of atoms).", "The forces are those of its calculated antiferromagnetic order at 0 K.", "The remaining notes are on the crystal's structure and ground state.", "The crystal has moments on Cu, which has no U, and in our tests on such compounds the gap in r²SCAN+U was typically a third of HSE06's."]}, "run_times": {"this_property": ["Our DFT code, r²SCAN+U single point, 107 runs (spin-polarised): from 43 s (28 atoms, 192 k-points) to 2.7 min (56 atoms, 96 k-points) on 16 vCPUs (AMD EPYC), summing to 3.2 h.", "Our DFT code, PBEsol+U single point, 2 runs (28 atoms, 30 k-points, spin-polarised): 17 to 23 s each on 4 vCPUs (AMD EPYC).", "Our DFT code, PBEsol+U single point (28 atoms, 120 k-points, spin-polarised): 19 s on 16 vCPUs (AMD EPYC).", "Our DFT code, PBEsol+U search for the lowest filling of the orbitals (28 atoms, 8 k-points, spin-polarised, light settings): 53 s on 4 vCPUs (AMD EPYC).", "Our DFT code, PBEsol+U relaxation (28 atoms, 30 k-points, spin-polarised, 6 steps): 19 s on 16 vCPUs (AMD EPYC).", "Our DFT code, PBEsol+U single point with band energies, 2 runs (28 atoms, 120 k-points, spin-polarised): 22 s (bands at 46 k-points) and 28 s (bands at 76 k-points) on 16 vCPUs (AMD EPYC).", "Our DFT code, PBEsol+U DFPT permittivity and Born charges with their ground state (28 atoms, 48 k-points, further k-points of its own for the field's response, spin-polarised): 59 s on 16 vCPUs (AMD EPYC).", "phonopy, phonon spectrum and thermal properties from given force constants (14 atoms): 7 s on 4 vCPUs (AMD EPYC).", "phonopy, phonon density of states from given force constants (14 atoms): 3 s on 4 vCPUs (AMD EPYC).", "phonopy, phonon dispersion from given force constants (14 atoms): 2 s on 4 vCPUs (AMD EPYC).", "Together these used 51 vCPU-hours."]}}